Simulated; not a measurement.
{"formula": "La6Mg5Zn", "space_group": "Cmmm", "property": "electric field gradients and quadrupole couplings", "method": {"name": "r²SCAN", "program": "dft", "known_error": "In our tests on 74 crystals, 83 quadrupole couplings of various elements lay typically 10% from the measured ones, and within 25% four times in five, though small ones can be far off."}, "notes": ["The gradients are for atoms at rest. Vzz is the tensor's principal value of largest size. A coupling is the size of eQVzz/h, for the isotope's tabulated quadrupole moment Q (Stone, IAEA, INDC(NDS)-0833, 2021). A site's number counts its element's sites in the structure's order."], "caution": "Some of these results are doubtful; see the notes after them.", "values": {"sites": {"La1": {"Vzz_1e21_V_per_m2": 1.01, "asymmetry": 0.51, "Vzz_axis": "along b", "isotope": "139La", "quadrupole_coupling_size_MHz": 5.02, "highest_NQR_line_MHz": 1.05}, "La2": {"Vzz_1e21_V_per_m2": -1.81, "asymmetry": 0.11, "Vzz_axis": "along its bonds to Mg and Zn", "isotope": "139La", "quadrupole_coupling_size_MHz": 9.0, "highest_NQR_line_MHz": 1.93}, "Mg1": {"Vzz_1e21_V_per_m2": 0.23, "asymmetry": 0.49, "isotope": "25Mg", "quadrupole_coupling_size_MHz": 1.12, "highest_NQR_line_MHz": 0.323}, "Mg2": {"Vzz_1e21_V_per_m2": -0.06, "asymmetry": 0.49, "isotope": "25Mg", "quadrupole_coupling_size_MHz": 0.306, "highest_NQR_line_MHz": 0.088}, "Mg3": {"Vzz_1e21_V_per_m2": 0.03}, "Zn": {"Vzz_1e21_V_per_m2": -0.09, "asymmetry": 0.86, "isotope": "67Zn", "quadrupole_coupling_size_MHz": 0.269, "highest_NQR_line_MHz": 0.073}}}, "structure": {"cell": {"a": 5.554, "b": 16.699, "c": 7.908}, "sites": [["La", "4k", 0, 0, 0.2647], ["La", "8n", 0, 0.339, 0.2578], ["Mg", "2b", 0.5, 0, 0], ["Mg", "4i", 0, 0.1692, 0], ["Mg", "4j", 0, 0.1734, 0.5], ["Zn", "2c", 0.5, 0, 0.5]], "relaxed_in": "r²SCAN", "starting_structure": "a calculated one from the Alexandria database"}, "ground_state": {"method": "r²SCAN", "program": "dft", "energy_above_hull_meV_per_atom": 11, "magnetic_order": "none"}, "notes_on_the_results": {"notes": ["At Mg1, Mg2, Mg3 and Zn, a coarser mesh of k-points may change the gradient by up to a quarter, or by 0.04 × 10²¹ V/m² where it is small.", "At Mg3 the asymmetry comes out as 0.34, and 25Mg's coupling and highest NQR line as 0.153 and 0.045 MHz. Only Vzz is given as a value, and it shows only that the gradient is near zero, since in a metal so small a one may be mostly the k-mesh's noise.", "Where the asymmetry is near 1, Vzz's sign and axis say little."]}, "run_times": {"this_property": ["r²SCAN single point with electric field gradients, 2 runs (12 atoms): 11 s (300 k-points) and 19 s (540 k-points) on 16 vCPUs (AMD EPYC)."]}}